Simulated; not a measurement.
{"formula": "Na4PuO4(OH)3·2H2O", "space_group": "P-1", "property": "vacancy", "of": {"defect": "O vacancy", "charge": 0}, "method": {"name": "r²SCAN supercell, relaxed in a fixed cell", "program": "dft", "known_error": "In 25 pure metals the vacancy's energy was 0.3 eV from the measured one on average and up to 1.1 eV off, and O's in twelve oxides 0.8 eV and up to 1.9; no alloy or metallic compound was checked, and of magnetic compounds only two oxides, whose O vacancies were 0.3 and 0.9 eV too high."}, "notes": ["Only the neutral defect was calculated, though in a crystal with a gap a charged one may cost less.", "An element's sites are numbered in the order in which the structure lists them.", "The values leave out spin–orbit coupling.", "The remaining notes are on the crystal's structure and ground state.", "A partly filled 5f shell has several states in r²SCAN, and a calculation can end in one that is up to 0.1 eV per atom above the lowest, with another gap and another ranking of the magnetic orders.", "r²SCAN puts the filled 5f levels of plutonium too high and the empty ones too low, so the real gap may be much wider than r²SCAN's, as it was by 1.5 to 2 eV in our tests of three dioxides.", "With spin–orbit coupling a gap in r²SCAN is usually too narrow, so it needn't be nearer the real one than the gap without.", "r²SCAN can choose the wrong magnetic order, or give one to a crystal that really has none."], "caution": "The crystal's structure or ground state is in some doubt; see the notes after the results.", "structure": {"cell": {"a": 5.902, "b": 8.029, "c": 10.823, "alpha": 104.33, "beta": 101.17, "gamma": 106.42}, "sites": [["Na", "2i", 0.0241, 0.2193, 0.0931], ["Na", "2i", 0.1146, 0.3518, 0.4249], ["Na", "2i", 0.2895, 0.0329, 0.584], ["Na", "2i", 0.4465, 0.1591, 0.9243], ["Pu", "2i", 0.1351, 0.9144, 0.2485], ["O", "2i", 0.017, 0.1979, 0.5964], ["O", "2i", 0.0788, 0.9477, 0.7471], ["O", "2i", 0.1081, 0.2722, 0.8958], ["O", "2i", 0.2504, 0.5801, 0.637], ["O", "2i", 0.2566, 0.6327, 0.8836], ["O", "2i", 0.2912, 0.0362, 0.0932], ["O", "2i", 0.3161, 0.4506, 0.2789], ["O", "2i", 0.3515, 0.7812, 0.2411], ["O", "2i", 0.3771, 0.1038, 0.3916], ["H", "2i", 0.0873, 0.3304, 0.6312], ["H", "2i", 0.206, 0.5101, 0.8914], ["H", "2i", 0.2534, 0.6135, 0.7864], ["H", "2i", 0.3511, 0.687, 0.6217], ["H", "2i", 0.327, 0.5688, 0.2665], ["H", "2i", 0.4272, 0.147, 0.1471], ["H", "2i", 0.4895, 0.4545, 0.3096]], "relaxed_in": "r²SCAN", "starting_structure": "a measured one from the Crystallography Open Database"}, "values": {"formation_energy_with_its_atom_put_in_its_element_eV": null, "element_as": null, "change_of_net_moment_muB": null}, "ground_state": {"method": "r²SCAN", "program": "dft", "energy_above_hull_meV_per_atom": 0, "magnetic_order": "ferromagnetic", "kind_of_order_is_decided_in_this_method": false}, "notes_on_the_results": {"notes": ["Its energy isn't settled. It changes the moments of atoms over 5.0 Å away by up to 1.0 μB, so the supercell has left the crystal's magnetic state. In a supercell of 126 atoms that repeats every 11.2 Å, the calculation gave 1.92 eV for the vacancy on O7, against O₂ molecules. A lone vacancy's energy in this crystal may be very different, so nothing here counts as a value. A learned potential (PET-OMat) gave DFT its first guess.", "The remaining notes are on the crystal's structure and ground state.", "The ground state's moments on plutonium are the spins alone, without the orbital moments that spin–orbit coupling brings. The real moments on plutonium, and their order, may be quite different, or they may vanish.", "The magnetic order is undecided, since the lowest states are too close to rank with confidence."]}, "run_times": {"this_property": ["The learned potential PET-OMat, relaxations of a supercell with a vacancy (125 atoms, 9 defect positions): 6.9 min on 16 vCPUs (AMD EPYC).", "r²SCAN relaxation in a fixed cell, with its SCF unconverged, 2 runs (125 atoms, 8 k-points, spin-polarised): 16 to 17 min each on 16 vCPUs (AMD EPYC).", "r²SCAN relaxation in a fixed cell, 2 runs (125 atoms, 8 k-points, spin-polarised): 2.5 h (26 steps) and 3.0 h (29 steps) on 32 vCPUs (AMD EPYC).", "r²SCAN relaxation in a fixed cell, 11 runs (8 k-points, spin-polarised): from 24 min (126 atoms, 8 steps) to 81 min (125 atoms, 22 steps) on 16 vCPUs, summing to 9.1 h.", "r²SCAN single point, 9 runs (spin-polarised): from 41 s (42 atoms, 24 k-points) to 27 min (125 atoms, 18 k-points) on 16 vCPUs (AMD EPYC), summing to 82 min.", "Together these used 353 vCPU-hours.", "Its runs, timed or not, include those on the perfect crystal, but not any shared ones behind its element's energy."]}}